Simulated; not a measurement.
{"reaction": "AlCl3(C2H4) → AlCl3 + C2H4", "what": "Loss of C2H4 from trichloro(ethylene)aluminium as a neutral molecule, in the gas", "ligands": {"C2H4": "ethylene"}, "about": "Each species is calculated as one uncharged molecule in vacuum, in its lowest form found, whatever its form in a real solid, liquid or vapour. Molecules are chosen to fill series, and some have never been made.", "series": ["Loss of C2H4 from MCl3(C2H4) as a neutral molecule, in the gas", "Loss of L from AlCl3L as a neutral molecule, in the gas", "Loss of C2H4 from Al(C2H4)Z3 as a neutral molecule, in the gas"], "method": {"program": "The DFT code, in Gaussian basis sets, with all electrons and scalar relativity (X2C).", "structures": "Shapes, conformers and spins were searched with the learned potential OrbMol-v2. The lowest few of each spin were then relaxed in PBE0-D3(BJ), which also gave the harmonic vibrations. That used x2c-TZVPPall on C and H, and the energies' basis on other atoms.", "energies": "Single points on those structures, each with a search for lower electronic states, in x2c-TZVPPall (quadruple zeta from K on) with added diffuse functions, and with no counterpoise correction. Open shells are unrestricted, and so is a singlet where that lowers it. Each species has the spin that is lowest in ωB97M-V, which is the main method. ωB97M(2) is a double hybrid.", "CCSD(T)": "On restricted Hartree–Fock orbitals, in x2c-TZVPPall, plus MP2's change on going to x2c-QZVPPall with added diffuse functions. Hf to Hg instead have cc-pwCVTZ-PP and cc-pwCVQZ-PP, with core potentials. The valence is correlated, with any shells just under it, and the rest is frozen. It isn't extrapolated to a complete basis.", "thermal_terms": "An ideal gas at 1 bar, of rigid rotors with PBE0-D3(BJ)'s unscaled harmonic vibrations. The entropy of modes under about 100 cm⁻¹ is damped by Grimme's formula. Only one conformer counts, so entropies and free energies of floppy molecules are rough. All the methods share these terms, and the spin–orbit shift.", "charges_and_bond_orders": "Intrinsic charges and spin populations come from the DFT code's own form of intrinsic atomic orbitals, and bond orders are Wiberg–Mayer indices in similar orbitals.", "spin_orbit_coupling": "Only degenerate radicals' first-order lowering is counted, from their PBE0 orbitals, or for a free atom from the DFT code's built-in PBE atom."}, "check_against_measurements": "On 25 measured binding enthalpies of neutral ligands (mostly CO on transition metals, and amines and ethers on group 13), ωB97M-V is off by a mean of 13 kJ/mol (12%), and misses the marks that were set beforehand. Its changes between like molecules are 52% off, and 23 of the 27 clear ones have the right sign. The other methods' mean errors are PBE0-D3(BJ) 14% (a miss), r²SCAN-D4 17% (a miss), ωB97M(2) 27% (a miss), CCSD(T) 9.9% on 18. CCSD(T)'s leaves out 2 cases with a free Cu atom or opposed spins, withheld by a rule made after this check showed that such values can be far off.", "check_of_the_search": "Of 139 random reactions that were searched again, with 2.5 times the effort and other random starts, 0 of 263 species and 2 of 32 saddles came out over 4 kJ/mol lower. The largest fall in a barrier was 41 kJ/mol (13%). The reaction enthalpies moved by a mean of 0.1 kJ/mol (0.04%). That leaves out 1 whose repeat hadn't ended.", "products_less_reactants": {"enthalpy_at_298_K_kJ_per_mol": {"ωB97M-V": 56.0, "PBE0-D3(BJ)": 59.4, "r²SCAN-D4": 56.6, "ωB97M(2)": 53.1, "CCSD(T)": 49.1}, "agreement": "The 5 values agree on its sign. They span 10 kJ/mol, or 18% of ωB97M-V's.", "its_parts_kJ_per_mol": {"ωB97M-V electronic energy": 62.4, "spin–orbit shift": 0.0, "PBE0-D3(BJ) zero-point energy": -6.6, "heating to 298 K": 0.2}, "PBE0-D3(BJ)_entropy_at_298_K_J_per_mol_K": 132, "ωB97M-V_Gibbs_energy_at_1_bar_kJ_per_mol": {"298 K": 17, "500 K": -11, "700 K": -38}, "D3(BJ)_dispersion's_part_of_PBE0's_value_kJ_per_mol": 13.5}, "the_broken_bond_in_PBE0-D3(BJ)": {"ligand": "C2H4", "binds": "by 2 of its 2 possible donor atoms", "distances_Å": {"Al–C": [2.508, 2.509]}, "sum_of_those_bonds'_orders": 0.31, "ligand's_intrinsic_charge_e": 0.18, "ligand's_Bader_charge_e": 0.03, "electronic_energy_to_part_the_unrelaxed_fragments_kJ_per_mol": 90, "their_relaxation_afterwards_kJ_per_mol": {"the rest": -23, "the ligand": -1}}, "ceilings_on_the_rate": {"method": "A rough ceiling, as no path was searched: the equilibrium constant, times the rate at which the two products would rejoin if every collision of hard spheres 5 Å across did so, and at most kT/h. A barrier to rejoining, a change of spin or the need to line up makes the real rate lower, perhaps by powers of ten. It's the forward rate alone, in the high-pressure limit, so a small molecule at a reactor's pressure can be far slower, and a surface far faster. The rates aren't checked against measurements, and an error of 10 kJ/mol changes one 8-fold at 300 °C. The methods share their entropies, whose error can be tenfold too, and isn't in the spread.", "200 °C": {"log10_of_the_rate_per_s": {"ωB97M-V": 10.7, "PBE0-D3(BJ)": 10.4, "r²SCAN-D4": 10.7, "ωB97M(2)": 11.1, "CCSD(T)": 11.5}, "spread_across_methods_in_powers_of_ten": 1.1, "in_ωB97M-V": {"set_by": "the products' parting", "ΔH_kJ_per_mol": 54, "log10_of_the_prefactor_of_exp(−ΔH/RT)_per_s": 16.6}}, "300 °C": {"log10_of_the_rate_per_s": {"ωB97M-V": 11.8, "PBE0-D3(BJ)": 11.5, "r²SCAN-D4": 11.7, "ωB97M(2)": 12.1, "CCSD(T)": 12.4}, "spread_across_methods_in_powers_of_ten": 0.9, "in_ωB97M-V": {"set_by": "the products' parting", "ΔH_kJ_per_mol": 52, "log10_of_the_prefactor_of_exp(−ΔH/RT)_per_s": 16.5}}, "400 °C": {"log10_of_the_rate_per_s": {"ωB97M-V": 12.5, "PBE0-D3(BJ)": 12.2, "r²SCAN-D4": 12.5, "ωB97M(2)": 12.7, "CCSD(T)": 13.0}, "spread_across_methods_in_powers_of_ten": 0.8, "in_ωB97M-V": {"set_by": "the products' parting", "ΔH_kJ_per_mol": 50, "log10_of_the_prefactor_of_exp(−ΔH/RT)_per_s": 16.4}}}, "species": [{"species": "AlCl3(C2H4)", "name": "trichloro(ethylene)aluminium", "formula": "C2H4AlCl3", "spin": "singlet", "starts_relaxed": {"by the learned potential": 40, "by DFT, until clearly higher": 1}, "in_PBE0-D3(BJ)": {"bonds_to_the_centre": [{"ligand": "Cl", "count": 3, "distances_Å": {"Al–Cl": 2.1}, "bond_order": 0.88, "relaxed_force_constant_N_per_m": 244, "ligand's_intrinsic_charge_e": -0.4}, {"ligand": "C2H4", "count": 1, "binds": "by 2 of its 2 possible donor atoms", "distances_Å": {"Al–C": [2.508, 2.509]}, "sum_of_those_bonds'_orders": 0.31, "ligand's_intrinsic_charge_e": 0.18}], "angles_degrees": {"C2H4–Al–Cl": [97, 102], "Cl–Al–Cl": [116, 117]}, "centre's_charge_e": {"intrinsic": 0.99, "Bader": 2.41}, "dipole_moment_D": 4.22, "highest_filled_level_eV": -8.82, "orbital_gap_eV": 6.78, "zero_point_energy_kJ_per_mol": 153.5, "entropy_at_298_K_J_per_mol_K": 400, "strongest_harmonic_infrared_bands_[cm⁻¹,km/mol]": [[229, 59], [384, 26], [578, 280], [1053, 114], [1468, 17]], "atoms_Å": "Al 0.000 0.000 0.000; Cl -1.581 -0.099 -1.378; Cl -0.503 0.143 2.032; Cl 1.731 1.018 -0.607; C 0.273 -2.474 0.316; C 1.123 -2.142 -0.664; H -0.778 -2.656 0.115; H 0.608 -2.605 1.337; H 0.790 -2.044 -1.692; H 2.177 -1.992 -0.471"}}, {"species": "AlCl3", "name": "aluminium trichloride", "formula": "AlCl3", "spin": "singlet", "starts_relaxed": {"by the learned potential": 16, "by DFT, until clearly higher": 3}, "in_PBE0-D3(BJ)": {"bonds_to_the_centre": [{"ligand": "Cl", "count": 3, "distances_Å": {"Al–Cl": 2.068}, "bond_order": 0.96, "relaxed_force_constant_N_per_m": 283, "ligand's_intrinsic_charge_e": -0.35}], "angles_degrees": {"Cl–Al–Cl": [120]}, "centre's_charge_e": {"intrinsic": 1.05, "Bader": 2.4}, "dipole_moment_D": 0.0, "highest_filled_level_eV": -9.4, "orbital_gap_eV": 7.9, "zero_point_energy_kJ_per_mol": 12.7, "entropy_at_298_K_J_per_mol_K": 313, "strongest_harmonic_infrared_bands_[cm⁻¹,km/mol]": [[143, 14], [202, 31], [624, 345]], "atoms_Å": "Al 0.000 0.000 0.000; Cl 0.428 1.221 -1.613; Cl 1.444 -0.356 1.436; Cl -1.870 -0.864 0.178"}}, {"species": "C2H4", "name": "ethylene", "formula": "C2H4", "smiles": "C=C", "spin": "singlet"}], "run_times": ["search over shapes, conformers and spins, with the learned potential OrbMol-v2, 3 runs (4 to 10 atoms): 14 to 54 s each on 4 vCPUs (AMD EPYC).", "PBE0-D3(BJ) relaxations and vibrations, in the DFT code, 3 runs (4 to 10 atoms): 10 to 131 s each on 4 vCPUs (AMD EPYC).", "single points in four functionals, with PBE0's charges and bond orders, in the DFT code, 3 runs (4 to 10 atoms): 17 to 96 s each on 4 vCPUs (AMD EPYC).", "CCSD(T) in a triple-zeta basis, and MP2 in a quadruple-zeta one, in the DFT code (10 atoms): 43 s on 16 vCPUs (AMD EPYC).", "CCSD(T) in a triple-zeta basis, and MP2 in a quadruple-zeta one, in the DFT code (4 atoms): 6 s on 8 vCPUs (AMD EPYC).", "CCSD(T) in a triple-zeta basis, and MP2 in a quadruple-zeta one, in the DFT code (6 atoms): 5 s on 4 vCPUs (AMD EPYC).", "PBE0-D3(BJ) single points of the two unrelaxed fragments, in the DFT code (4 atoms): 7 s on 4 vCPUs (AMD EPYC)."]}